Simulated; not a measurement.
{"formula": "NaAg2NiCl6", "space_group": "P1", "property": "electric field gradients and quadrupole couplings", "method": {"name": "r²SCAN+U (U = 2.4 eV on Ni)", "program": "our DFT code", "known_error": "In our tests on 74 crystals, none a known magnet or with a U, 83 quadrupole couplings lay typically 10% from the measured ones, but small ones can be far off, and in four salts with nearly degenerate d orbitals Fe's Mössbauer splittings were mostly 1.6 to 3 times too large."}, "notes": ["The gradients are for atoms at rest. Vzz is the tensor's principal value of largest size. A coupling is the size of eQVzz/h, for the isotope's tabulated quadrupole moment Q (Stone, IAEA, INDC(NDS)-0833, 2021). A site's number counts its element's sites in the structure's order.", "The gradient at Ni is less sure than the known error says. In our repeats of gradients over 0.3 × 10²¹ V/m² that passed our other checks, our DFT code's and VASP's sizes differed by over a quarter at 17 of 48 sites of Ni and 12 of 44 of Ir, against 4% of all others.", "The gradients are those of the magnetic state, whose order, uneven filling of the orbitals or slight distortion can give a site a gradient or an asymmetry that the structure's symmetry forbids. Where it makes a site's atoms differ, the largest is given. An NQR line leaves out the hyperfine field of that order, which would split it.", "The remaining notes are on the crystal's structure and ground state.", "In our tests on five chlorides and bromides, the gap in r²SCAN with a U was up to 1.5 eV too narrow.", "r²SCAN+U can choose the wrong magnetic order, or give one to a crystal that really has none."], "caution": "Some of these results are doubtful; see the notes after them.", "structure": {"cell": {"a": 6.46, "b": 6.47, "c": 7.028, "alpha": 63.62, "beta": 64.89, "gamma": 62.3}, "sites": [["Na", "1a", 0, 0, 0], ["Ag", "1a", 0.1856, 0.187, 0.437], ["Ag", "1a", 0.694, 0.7074, 0.894], ["Ni", "1a", 0.5099, 0.5152, 0.4646], ["Cl", "1a", 0.1344, 0.7666, 0.6738], ["Cl", "1a", 0.3022, 0.5674, 0.2175], ["Cl", "1a", 0.4073, 0.1429, 0.6874], ["Cl", "1a", 0.5898, 0.8846, 0.2072], ["Cl", "1a", 0.7387, 0.4281, 0.7017], ["Cl", "1a", 0.8891, 0.2974, 0.2325]], "relaxed_in": "r²SCAN+U (U = 2.4 eV on Ni)", "starting_structure": "a calculated one from the Alexandria database"}, "values": {"sites": {"Na": {"Vzz_1e21_V_per_m2": 0.171, "asymmetry": 0.56, "isotope": "23Na", "quadrupole_coupling_size_MHz": 0.429, "highest_NQR_line_MHz": 0.226}, "Ag1": {"Vzz_1e21_V_per_m2": -7.11, "asymmetry": 0.34}, "Ag2": {"Vzz_1e21_V_per_m2": -3.12, "asymmetry": 0.75}, "Ni": {"Vzz_1e21_V_per_m2": 1.64, "asymmetry": 0.1, "isotope": "61Ni", "quadrupole_coupling_size_MHz": 6.44, "highest_NQR_line_MHz": 3.22}, "Cl1": {"Vzz_1e21_V_per_m2": -11.6, "asymmetry": 0.27, "Vzz_axis": "at 87° to its shortest bond (to Ni)", "isotope": "35Cl", "quadrupole_coupling_size_MHz": 23.0, "highest_NQR_line_MHz": 11.6}, "Cl2": {"Vzz_1e21_V_per_m2": -11.3, "asymmetry": 0.89, "Vzz_axis": "at 87° to its shortest bond (to Ni)", "isotope": "35Cl", "quadrupole_coupling_size_MHz": 22.3, "highest_NQR_line_MHz": 12.5}, "Cl3": {"Vzz_1e21_V_per_m2": -10.6, "asymmetry": 0.32, "Vzz_axis": "at 85° to its shortest bond (to Ni)", "isotope": "35Cl", "quadrupole_coupling_size_MHz": 20.9, "highest_NQR_line_MHz": 10.6}, "Cl4": {"Vzz_1e21_V_per_m2": -8.41, "asymmetry": 0.16, "Vzz_axis": "at 88° to its shortest bond (to Ni)", "isotope": "35Cl", "quadrupole_coupling_size_MHz": 16.6, "highest_NQR_line_MHz": 8.34}, "Cl5": {"Vzz_1e21_V_per_m2": 9.99, "asymmetry": 0.98, "isotope": "35Cl", "quadrupole_coupling_size_MHz": 19.7, "highest_NQR_line_MHz": 11.3}, "Cl6": {"Vzz_1e21_V_per_m2": -10.7, "asymmetry": 0.73, "Vzz_axis": "at 90° to its shortest bond (to Ni)", "isotope": "35Cl", "quadrupole_coupling_size_MHz": 21.2, "highest_NQR_line_MHz": 11.5}}}, "ground_state": {"method": "r²SCAN+U", "program": "our DFT code", "energy_above_hull_meV_per_atom": 40, "magnetic_order": "antiferromagnetic"}, "notes_on_the_results": {"notes": ["By Löwdin's projections, Cl1's p orbital along the axis of Vzz holds 1.96 electrons, and the two across it 1.81 each on average; Cl2's p orbital along the axis of Vzz holds 1.96 electrons, and the two across it 1.80 each on average; Cl6's p orbital along the axis of Vzz holds 1.96 electrons, and the two across it 1.81 each on average. These counts move charge from anions to cations, so they compare only between sites with like neighbours, and to about 0.03 electron. In our tests an imbalance of under 0.2 electron followed the gradient poorly.", "Where the asymmetry is near 1, Vzz's sign and axis say little.", "The remaining notes are on the crystal's structure and ground state.", "The electrons with a U may settle in several states, and this is the lowest that a search found in this cell."]}, "run_times": {"this_property": ["Our DFT code, r²SCAN+U single point with electric field gradients (20 atoms, 240 k-points, spin-polarised): 3.6 min on 16 vCPUs (Intel Xeon).", "Our DFT code, r²SCAN+U single point (20 atoms, 240 k-points, spin-polarised): 4.6 min on 16 vCPUs (Intel Xeon).", "Together these used 2.2 vCPU-hours."]}}